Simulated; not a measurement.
{"formula": "CaIn2S4", "space_group": "Cccm", "property": "point defect", "of": {"defect": "S vacancy", "site": ["S", "8k", 0.25, 0.25, 0.1818]}, "method": {"name": "HSE06 supercell at one k-point, with the atoms held where r²SCAN left them after a search in PBEsol, and corrected for its size", "program": "VASP 6.6.1, with our DFT code for the band gap and the permittivities, and pydefect 0.10.1 for the correction", "known_error": "Seven anion vacancies' levels were 0.5 eV from measured ones on average."}, "notes": ["The remaining notes are on the crystal's structure and ground state.", "The gap in r²SCAN is typically 20 to 30% too narrow, by our tests."], "caution": "Some of these results are doubtful; see the notes after them.", "structure": {"cell": {"a": 6.544, "b": 10.208, "c": 10.259}, "sites": [["Ca", "4a", 0, 0, 0.25], ["In", "8l", 0.0036, 0.2813, 0], ["S", "8k", 0.25, 0.25, 0.1818], ["S", "8l", 0.2117, 0.9292, 0]], "relaxed_in": "r²SCAN", "starting_structure": "a calculated one from the Open Quantum Materials Database"}, "values": {"host_band_gap_eV": 3.11, "stable_charges": [2, 0, -2], "further_charges_may_be_stable": true, "transition_levels": [{"charges": "+2/0", "above_valence_band_eV": 1.4, "below_conduction_band_eV": 1.71}, {"charges": "0/-2", "above_valence_band_eV": 2.53, "below_conduction_band_eV": 0.58}]}, "ground_state": {"method": "r²SCAN", "program": "our DFT code", "energy_above_hull_meV_per_atom": 41, "magnetic_order": "none"}, "notes_on_the_results": {"notes": ["Charges from +2 to −2 were calculated, in a supercell of 56 atoms whose images lie 12.1 Å apart. There, at one mean-value k-point, away from Γ, VASP relaxed 14 defect structures with PBEsol, and then, with r²SCAN, the best at each charge that the defect held. A relaxation stops, often at its first step in the second functional, once it is predicted to gain under 4 meV more in the first or 8 meV in the second, and that gain is counted. One that runs out of steps may have up to 50 meV left. The size correction (after Kumagai and Oba) uses a static permittivity of 10.2 to 14.9 by axis. Of two sites it is on the one that is lowest at a charge of +2, by 0.07 eV in PBEsol. Its other charges were started only there, and on another site its levels may differ.", "VASP then ran HSE06 on five of the defect's structures and on the perfect cell, with the atoms held. Those are the states that were stable in r²SCAN or might become so, and the hybrid hasn't tested any other charge. The valence-band top is the perfect cell's highest level, moved by r²SCAN's step from its k-point to the true top, and the gap of 3.1 eV is HSE06's by our DFT code.", "As the Fermi level rises through the gap, the defect's charge goes from +2 to 0, then −2. (+2/0) lies 1.40 eV above the valence-band top and 1.71 eV below the conduction-band bottom. It takes more than one electron at once (negative U), and there the charge +1 lies 0.24 eV higher. (0/−2) lies 2.53 eV above the valence-band top and 0.58 eV below the conduction-band bottom. It takes more than one electron at once, but there the charge −1 lies 0.08 eV higher, so near that a negative U isn't shown.", "Counting from the valence-band top, the study from r²SCAN's energies, in the same gap, has (+2/0) at 1.31 eV; (0/−2) at 2.47 eV.", "At a charge of +2, its 2 nearest In (at first 2.49 Å away) move about 0.85 Å outwards. At a charge of 0, its 2 nearest In (at first 2.49 Å away) move about 0.25 Å inwards. At a charge of −2, its 2 nearest In (at first 2.49 Å away) move about 0.5 Å inwards.", "HSE06 often makes so wide a gap too narrow, by a few tenths of an eV or, in the widest, by over 2 eV, so levels may lie further from one edge or both than is given, and one just inside the true gap may be missed."]}, "run_times": {"this_property": ["Our DFT code, r²SCAN single point (14 atoms, 32 k-points): 16 s on 4 vCPUs (Intel Xeon).", "Our DFT code, HSE06 single point with band energies (14 atoms, 32 k-points, bands at 4 k-points): 4.3 min on 16 vCPUs (Intel Xeon).", "Our DFT code, r²SCAN single point with band energies (14 atoms, 75 k-points, bands at 4 k-points): 28 s on 4 vCPUs (Intel Xeon).", "Our DFT code, r²SCAN DFPT Γ-point phonons, permittivity and Born charges with their ground state (14 atoms, 48 k-points, further k-points of its own for the field's response): 32 s on 16 vCPUs (AMD EPYC).", "pydefect, finite-size charge corrections, 19 runs: 1 to 2 s each on 4 vCPUs (AMD EPYC), summing to 37 s.", "Its runs, timed or not, include those on the perfect crystal, and the semilocal search for the defect's structures."]}}